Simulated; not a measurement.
{"formula": "Sr2FeNbO6", "space_group": "P2_1/c", "property": "magnetic ordering temperature, exchange couplings and magnons", "method": {"name": "r²SCAN linear response, with a classical Monte Carlo", "program": "The DFT code and UppASD 6.0.2", "known_error": "On insulators it came within a fifth of the measured ordering temperature for 10 of 16 in our first test, but within a quarter for only 3 of 11 in a second, where it gave 0.5 to 5 times the measured one."}, "notes": ["The spins are turned slightly, with all the electrons free to relax, and the energy is mapped on E = −Σ J e·e over pairs of unit vectors, so a positive J favours parallel spins.", "The response is on a k-mesh of 45 points, with 412 empty bands and a smearing of 0.05 eV.", "The response leaves out the U with which the crystal was relaxed.", "The Curie–Weiss temperature is much rougher than an ordering temperature, and can have the wrong sign where couplings compete.", "A coupling's neighbours are the number of such pairs that an atom of its first site has, on average.", "With the same couplings, quantum spins S would have mean-field and Curie–Weiss temperatures (S + 1)/S times as large as these classical ones.", "For Cr, Mn, Fe and Ni, r²SCAN's couplings are about 1.1 to 1.7 times too strong (judging by Alaei et al., arXiv:2504.15764). Classical spins order too low, which partly hides that in the temperature.", "The remaining notes are on the crystal's structure and ground state.", "In our tests on oxides, the gap in r²SCAN with a U missed measured ones by 0.5 eV on average, and was about as often too wide as too narrow.", "r²SCAN+U can choose the wrong magnetic order, or give one to a crystal that really has none."], "caution": "Some of these results are doubtful; see the notes after them.", "values": {"neel_temperature_K": null, "mean_field_temperature_K": null, "curie_weiss_temperature_K": -154, "model_keeps_the_order": null, "magnon_bandwidth_meV": null, "mean_spins_with_what_they_induce_μB": {"Fe": 4.94}, "chief_couplings": [{"pair": "Fe–Fe", "distance_Å": 5.61, "neighbours": 10, "spins": "40% opposed", "J_meV": -1.54}, {"pair": "Fe–Fe", "distance_Å": 5.63, "neighbours": 2, "spins": "opposed", "J_meV": -1.28}, {"pair": "Fe–Fe", "distance_Å": 7.93, "neighbours": 2, "spins": "opposed", "J_meV": -3.78}, {"pair": "Fe–Fe", "distance_Å": 7.95, "neighbours": 4, "spins": "opposed", "J_meV": -3.87}]}, "structure": {"cell": {"a": 5.634, "b": 5.613, "c": 9.724, "beta": 125.41}, "sites": [["Sr", "4e", 0.2472, 0.0097, 0.7496], ["Fe", "2a", 0, 0, 0], ["Nb", "2d", 0.5, 0, 0.5], ["O", "4e", 0.2125, 0.2333, 0.4745], ["O", "4e", 0.2414, 0.7373, 0.4743], ["O", "4e", 0.3016, 0.0037, 0.2523]], "relaxed_in": "r²SCAN+U (U = 2.5 eV on Fe)", "starting_structure": "a calculated one from the Alexandria database"}, "ground_state": {"method": "r²SCAN+U", "program": "dft", "energy_above_hull_meV_per_atom": 0, "magnetic_order": "antiferromagnetic"}, "notes_on_the_results": {"notes": ["In this calculation it is an insulator.", "All of one atom's couplings add up to: Fe +22.1 meV. In such a sum each counts as positive where it favours this order. The model fades them out between 7 and 14 Å, and each sum is of the faded ones, though the chief couplings are given whole. In the model, parallel spins lie 31 meV per spin above this order, with the structure held.", "Cooled in UppASD, the model ends in a collinear state that may be only another domain of the calculated order, 0.05 meV per spin below this order. That gain is 0.5% of the cooled state's energy. In that state the Fe–Fe pairs at 5.61 Å that are parallel in this order have a mean cosine of −0.33, and the Fe–Fe pairs at 5.61 Å that are opposed in this order have a mean cosine of 0.00.", "In a classical Monte Carlo (UppASD) the cooled state orders at 61 K, against 86 K in mean field. Since that state may not be the calculated order, neither of its temperatures is given as a value."]}, "run_times": {"this_property": ["r²SCAN single point (40 atoms, 32 k-points, spin-polarised, light settings): 40 s on 16 vCPUs (Intel Xeon).", "r²SCAN single point with exchange couplings (40 atoms, 45 k-points, spin-polarised): 11 min on 16 vCPUs (AMD EPYC).", "UppASD, classical Heisenberg Monte Carlo temperature scan with the model's ground state (4 spins and 172 couplings per cell, supercells of some thousands of spins): 31 s on 16 vCPUs (AMD EPYC).", "Together these used 3.3 vCPU-hours."]}}